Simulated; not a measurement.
{"formula": "IrPd2Ga8", "space_group": "C2/m", "property": "relaxed structure and formation energy", "method": {"name": "r²SCAN", "program": "dft", "known_error": "On alloys and other crystals with few anions or none in our tests, it missed measured formation enthalpies by 0.05 eV per atom and volumes by 1.5% on average. Its competing phases and elements may have used any of our builds. Put on one zero, their energies agreed within 0.13 meV per atom in nine of ten, but about one magnetic run in fifty ended in another state."}, "notes": ["A learned potential took the relaxation's first steps, and DFT finished it. No distortion of lower symmetry was looked for, except any that an order of spins or orbitals brings, so the crystal may be unstable against one.", "The values with spin–orbit coupling rest on a further run, with no atom moved. All the others leave it out.", "The hull is built from a list of measured and predicted phases of these elements, in the same method. Most of those were relaxed by a learned potential and then loosely by DFT, which in a few left the potential's cell as it was.", "In our tests the cohesive energies of 22 transition metals missed by 0.4 eV per atom on average, and a compound carries its elements' errors in proportion.", "The states at the Fermi level are averaged over about 0.1 eV.", "A label such as Ga1 counts that element's sites, in the structure's order.", "The formation energy is relative to fcc Ir, fcc Pd (ferromagnetic in r²SCAN, unlike the real metal; the moments lower that metal by about 10 meV per Pd atom) and α-Ga.", "Our list of phases has no other structure of this formula, so none was compared."], "structure": {"cell": {"a": 17.233, "b": 4.048, "c": 5.285, "beta": 101.81}, "sites": [["Ir", "2a", 0, 0, 0], ["Pd", "4i", 0.3053, 0, 0.3767], ["Ga", "4i", 0.1151, 0, 0.7819], ["Ga", "4i", 0.1353, 0, 0.31], ["Ga", "4i", 0.2843, 0, 0.8696], ["Ga", "4i", 0.4839, 0, 0.7149]], "relaxed_in": "r²SCAN", "before_relaxation": {"source": "a calculated one from the Alexandria database", "space_group": "C2/m", "cell": {"a": 17.207, "b": 4.146, "c": 5.37, "beta": 103.95}, "sites": [["Ir", "2a", 0, 0, 0], ["Pd", "4i", 0.3083, 0, 0.3685], ["Ga", "4i", 0.11, 0, 0.7701], ["Ga", "4i", 0.1401, 0, 0.3084], ["Ga", "4i", 0.2837, 0, 0.8634], ["Ga", "4i", 0.4779, 0, 0.7113]]}}, "values": {"formation_energy_eV_per_atom": -0.34, "energy_above_hull_meV_per_atom": 63, "cohesive_energy_eV_per_atom": 3.8, "band_gap_eV": 0.0, "states_at_fermi_level_per_eV_per_atom": 0.31, "unenhanced_sommerfeld_coefficient_mJ_per_K2_per_mol_of_atoms": 0.74, "density_g_per_cm3": 8.86, "volume_Å3_per_atom": 16.4, "magnetic_order": "none", "formation_energy_with_spin_orbit_eV_per_atom": -0.335, "band_gap_with_spin_orbit_eV": 0.0, "states_at_fermi_level_with_spin_orbit_per_eV_per_atom": 0.32, "dimensions_of_bonding": 3, "is_polar": false, "nearest_neighbours_Å": {"Ga–Ga": 2.45, "Ir–Ga": 2.49, "Pd–Ga": 2.63}, "neighbours": {"Ir": "8 Ga (2 at 2.49, 4 at 2.50 and 2 at 2.56 Å) [cube]", "Pd": "10 Ga (9 at 2.63 to 2.88 and 1 at 3.23 Å) and 2 Pd at 3.23 Å [distorted cuboctahedron]", "Ga1": "1 Ir at 2.49 Å, 7 Ga at 2.59 to 3.03 Å and 2 Pd at 2.67 Å", "Ga2": "1 Ir at 2.56 Å, 6 Ga at 2.59 to 2.87 Å and 3 Pd (2 at 2.68 and 1 at 2.88 Å)", "Ga3": "4 Pd (1 at 2.63, 1 at 2.70 and 2 at 2.71 Å) and 7 Ga at 2.73 to 3.03 Å", "Ga4": "6 Ga (1 at 2.45 and 5 at 2.87 to 3.00 Å), 2 Ir at 2.50 Å and 1 Pd at 3.23 Å"}, "lowest_mixture_of_other_formulas": [{"formula": "Ir2Ga9", "space_group": "Pc", "share_of_atoms": 0.5, "formation_energy_eV_per_atom": -0.312, "structure_is_from": "the Materials Project"}, {"formula": "Pd2Ga3", "space_group": "P-3m1", "share_of_atoms": 0.318, "formation_energy_eV_per_atom": -0.538, "structure_is_by_analogy": true}, {"formula": "Pd3Ga7", "space_group": "Im-3m", "share_of_atoms": 0.182, "formation_energy_eV_per_atom": -0.418, "structure_is_from": "the Materials Project"}], "energy_above_that_mixture_meV_per_atom": 63}, "notes_on_the_results": {"notes": ["No moments survive from a start with parallel spins."]}, "run_times": {"relaxation_and_ground_state": ["The learned potential PET-MAD, first guess at the structure, which DFT may not use (11 atoms): 10 s on 4 vCPUs (AMD EPYC).", "r²SCAN single point, 2 runs (11 atoms): 14 s (200 k-points, light settings) and 18 s (64 k-points, spin-polarised) on 4 vCPUs (Intel Xeon).", "r²SCAN single point, 2 runs (11 atoms): 15 s (200 k-points, spin-polarised, light settings) and 21 s (576 k-points) on 16 vCPUs (Intel Xeon).", "r²SCAN relaxation (11 atoms, 240 k-points, 7 steps): 29 s on 16 vCPUs (Intel Xeon).", "r²SCAN single point with band energies (11 atoms, 240 k-points, bands at 341 k-points): 16 s on 16 vCPUs (AMD EPYC).", "r²SCAN single point with density of states (11 atoms, 120 k-points, 960-point k-mesh for the density of states): 14 s on 16 vCPUs (Intel Xeon).", "r²SCAN+SOC single point with density of states (11 atoms, 120 k-points, 960-point k-mesh for the density of states): 1.9 min on 16 vCPUs (Intel Xeon).", "Together these used 59 vCPU-minutes."]}}